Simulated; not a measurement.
{"formula": "Sc2AgAl", "space_group": "Fm-3m", "property": "plasma frequency and Fermi velocity", "method": {"name": "r²SCAN", "program": "The DFT code and BoltzTraP2 26.3.1", "known_error": "In our tests on 28 metals, its plasma frequencies missed the measured ones by 13% in the median and were mostly too high, most of all in the magnets Fe and FeSn, at 1.7 and 2.6 times the measured."}, "notes": ["BoltzTraP2 interpolated the bands from 104 irreducible k-points. The sums over the Fermi surface are at 300 K, without spin–orbit coupling. The plasma frequency is Drude's, unscreened. All electrons are taken to have one mean free path λ, which isn't calculated. Correlations that make electrons heavier are left out."], "structure": {"cell": {"a": 6.835}, "sites": [["Sc", "8c", 0.25, 0.25, 0.25], ["Ag", "4a", 0, 0, 0], ["Al", "4b", 0.5, 0.5, 0.5]], "relaxed_in": "r²SCAN", "starting_structure": "a calculated one from the Alexandria database"}, "values": {"plasma_frequency_eV": 3.51, "rms_fermi_velocity_1e5_m_per_s": 4.1, "resistivity_times_mean_free_path_1e-16_ohm_m2": 17.1}, "ground_state": {"method": "r²SCAN", "program": "dft", "energy_above_hull_meV_per_atom": 7, "magnetic_order": "none"}, "notes_on_the_results": {"notes": ["On their own k-mesh, these sums have 0.56 states per eV and atom at the Fermi level."]}, "run_times": {"this_property": ["r²SCAN single point with band energies, 3 runs (4 atoms, 8×8×8 k-mesh): from 8 s (bands at 45 k-points) to 9 s (bands at 320 k-points) on 4 vCPUs (AMD EPYC), summing to 26 s.", "BoltzTraP2, band interpolation and Boltzmann transport, 2 runs (4 atoms, 5 bands): 6 s (104 irreducible k-points) and 8 s (45 irreducible k-points) on 4 vCPUs (AMD EPYC).", "Together these used 2.7 vCPU-minutes."]}}